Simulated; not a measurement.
{"formula": "Y2Ir4CuP3", "space_group": "P-4m2", "property": "Bader charges", "method": {"name": "r²SCAN, with Bader's analysis of the density", "program": "our DFT code", "known_error": "In our tests on over 100 crystals, our DFT code's and VASP's mean charges of an element differed by 0.01 e in the median, and by about 0.3 e at most, in perchlorates, where our DFT code's match a calculation with all the electrons."}, "notes": ["Sites are numbered by element in the order of the structure's list, and are given only where an element's atoms differ by 0.05 e or more.", "A Bader charge is not an oxidation state: in a salt it's usually smaller, and in an alloy it also counts how the atoms share the space.", "Our own script averages the atoms' charges, and gives any maximum of the density on a bond between two like atoms of a non-metal or metalloid to those atoms.", "Electrons between the atoms, as in an electride, count as an atom's unless the density has a maximum there.", "The values leave out spin–orbit coupling."], "values": {"mean_charges_e": {"Y": 1.82, "Ir": -0.77, "Cu": 0.12, "P": -0.23}, "charges_of_unlike_sites_e": {"Ir1": -0.53, "Ir2": -0.55, "Ir3": -1.0, "P1": -0.36, "P2": -0.17}, "mean_basin_volumes_Å3": {"Y": 14.0, "Ir": 19.4, "Cu": 11.4, "P": 14.4}}, "structure": {"cell": {"a": 4.041, "c": 9.8}, "sites": [["Y", "2g", 0, 0.5, 0.2563], ["Ir", "1a", 0, 0, 0], ["Ir", "1b", 0.5, 0.5, 0], ["Ir", "2g", 0, 0.5, 0.6336], ["Cu", "1c", 0.5, 0.5, 0.5], ["P", "1d", 0, 0, 0.5], ["P", "2g", 0, 0.5, 0.8623]], "relaxed_in": "r²SCAN", "starting_structure": "a calculated one from the Alexandria database"}, "ground_state": {"method": "r²SCAN", "program": "our DFT code", "energy_above_hull_meV_per_atom": 58, "magnetic_order": "none"}, "run_times": {"this_property": ["Our DFT code, r²SCAN single point with Bader charges (10 atoms, 576 k-points): 41 s on 4 vCPUs (AMD EPYC)."]}}